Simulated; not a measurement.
{"formula": "SrLaFe2O6", "space_group": "P2_1/m", "property": "orbital make-up of the electronic states", "method": {"name": "r²SCAN+U (U = 2.5 eV on Fe), with Löwdin's projections of the states", "program": "our DFT code", "known_error": "In our tests on eleven compounds of Cr to Ni, VASP's U, which acts on other orbitals than our DFT code's, gave the d states 1 to 9 points more of the valence edge, in one made the lowest empty state another band's, and moved the d states' centre up by up to 0.4 eV and the anion's p down by up to 0.6 in the five where those were compared, while another choice of orbitals often changes a share by 10 to 60% of itself."}, "notes": ["Our DFT code projects the states on free atoms' orbitals, made orthogonal by Löwdin's method, and our own script averages over energy, so counts and shares are approximate.", "A shell's centre is the mean energy of the middle 80% of its filled states, over all its element's atoms, and its marks are the means around their 10% and 90% points. Its count includes its share of the bonds, so a formally empty shell has one too.", "What a shell has below the lowest energy that is counted, as in the 2s bands of N, O and F, is left out, so its count can be short.", "Energies are from the Fermi level, and states are counted down to −12 eV. A shell may have gaps between its marks, so its centre is a mean and needn't be a level. Weight in a distant band can pull a mark far out, and the centre too.", "The U lowers the filled states of the shell that it acts on and raises the empty ones, so these figures depend on its size.", "Densities of states are of both spins, and are converged to about 5%, except beside narrow peaks and in dips. Those at the Fermi level are averaged over about 0.1 eV, so beside a steep edge they take in its tail.", "The rest of the states lies in shells that aren't named, such as most elements' outer s, or in no orbital, as between the atoms. Most metals' empty p shells aren't projected on, so their neighbours' counts and shares take in part of that weight.", "The empty d shell of Sr is projected on for the shares, and not for the counts.", "The d shells of Sr and La are wide enough to take in part of the neighbours' states, so their weight in the filled states and at the Fermi level can be too high.", "The f shell of La is empty in the free atom, so its count is mixed in from other states, and its weight in the filled states and at the Fermi level depends much on the projection.", "The remaining notes are on the crystal's structure and ground state.", "r²SCAN+U can choose the wrong magnetic order, or give one to a crystal that really has none."], "caution": "The crystal's structure or ground state is in some doubt; see the notes after the results.", "structure": {"cell": {"a": 5.499, "b": 7.753, "c": 5.534, "beta": 89.66}, "sites": [["Sr", "2e", 0.0048, 0.25, 0.5052], ["La", "2e", 0.507, 0.25, 0.0023], ["Fe", "2a", 0, 0, 0], ["Fe", "2d", 0.5, 0, 0.5], ["O", "2e", 0.5142, 0.25, 0.4484], ["O", "2e", 0.9798, 0.25, 0.0447], ["O", "4f", 0.2496, 0.517, 0.2502], ["O", "4f", 0.2636, 0.0324, 0.7636]], "relaxed_in": "r²SCAN+U (U = 2.5 eV on Fe)", "starting_structure": "a guess, made by putting other elements into another crystal's structure, and relaxing or resizing it with learned potentials"}, "values": {"filled_shells": {"La 5d": {"electrons_per_atom": 1.1, "centre_eV": -3.52, "lower_mark_eV": -5.9, "upper_mark_eV": -2.0}, "La 4f": {"electrons_per_atom": 0.2, "centre_eV": -2.63, "lower_mark_eV": -5.1, "upper_mark_eV": -1.5}, "Fe 3d": {"electrons_per_atom": 5.6, "centre_eV": -6.41, "lower_mark_eV": -7.8, "upper_mark_eV": -2.7}, "O 2p": {"electrons_per_atom": 5.1, "centre_eV": -3.12, "lower_mark_eV": -5.9, "upper_mark_eV": -1.5}}, "states_at_the_fermi_level_per_eV_per_atom": 0.13, "mean_states_per_eV_per_atom_in_ranges_from_the_fermi_level": {"−1.5 to 0 eV": 0.25, "−0.3 to 0 eV": 0.11, "0 to 0.3 eV": 0.14, "0 to 1.5 eV": 0.13}, "shares_at_the_fermi_level_percent": {"O 2p": 70, "Fe 3d": 25, "the rest": 4}, "states_at_the_fermi_level_per_eV_per_atom_of_its_element": {"Sr 4d": 0.003, "La 5d": 0.005, "La 4f": 0.004, "Fe 3d": 0.16, "O 2p": 0.15}}, "ground_state": {"method": "r²SCAN+U", "program": "our DFT code", "energy_above_hull_meV_per_atom": 7, "magnetic_order": "antiferromagnetic", "kind_of_order_is_decided_in_this_method": false}, "notes_on_the_results": {"notes": ["Within 1.5 eV of the Fermi level the density of states, per eV and atom and averaged over about 0.1 eV, is highest (0.82) at the lower end of that range. Within 1.5 eV of the Fermi level it is lowest (0.040) at +0.85 eV.", "The remaining notes are on the crystal's structure and ground state.", "The magnetic order is undecided, since the lowest states are too close to rank with confidence.", "In its magnetic order, a distortion shifts atoms by up to 0.01 Å, which is averaged out in the structure that is given.", "The electrons with a U may settle in several states, and this is the lowest that a search found in this cell.", "The crystal comes out as a metal with its U, which suits insulators: a U favours moments, and an order of charges or orbitals that would open a gap can be missed."]}, "run_times": {"this_property": ["Our DFT code, r²SCAN+U single point with density of states, 2 runs (40 atoms, 147 k-points, 720-point k-mesh for the density of states, spin-polarised): 21 to 26 min each on 16 vCPUs (AMD EPYC).", "Of these, the runs added for the analysis of the shells (methods run: r²SCAN+U) used 7.0 vCPU-hours.", "Of these, the runs added for the analysis of the Fermi level (methods run: r²SCAN+U) used 5.5 vCPU-hours.", "A calculation may also rest on runs that weren't added for it."]}}